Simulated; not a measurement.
{"step": "Al(acac)* → Al* + acac*", "abbreviations": {"acac": "acetylacetonate, C5H7O2"}, "face": "RuAl(110)", "about": "Part of a network of reactions for the thermal atomic layer deposition of RuAl on itself. The slab was cut from the crystal at rev-vdW-DF2's lattice (a = 2.993 Å), and is 6.3 Å thick, with its lowest 50% of atoms held and Al and Ru outermost. In rev-vdW-DF2 its surface energy is 42% above that of the lowest face that was tried, (100), at chemical potentials midway between those of the film's equilibria with its two neighbouring solids. In rev-vdW-DF2's tests of this slab with Cl, CO and an adatom, a finer k-mesh than the energies' moved an energy of adsorption by up to 0.007 eV (0.4%), a wider cell (where the site was the same) by 0.01 eV (0.6%), and more held layers by 0.05 eV (2.7%), where the percentages are of those energies' mean size. The clean slab has no moment in rev-vdW-DF2, but r²SCAN+rVV10 has a magnetic state that is 1 meV an atom lower, which isn't used.", "method": "Plane-wave PAW DFT in our DFT code. rev-vdW-DF2 made the structures and vibrations, from starts that learned potentials proposed, and r²SCAN+rVV10, optB88-vdW and RPBE are single points on those structures. optB88-vdW is close kin to rev-vdW-DF2, so their agreement shows little, and RPBE has no dispersion, so it binds large fragments too weakly. A star marks what is adsorbed. Each fragment is alone in its cell on a clean face, where a film that grows is crowded and rough. Energies are electronic, with no zero-point energy unless they say so. The slab is Al32Ru32, with its lowest 32 atoms held, in a cell of 1.01 nm² by 25 Å, with a dipole correction. Its k-mesh is 2×2 shifted for structures and 3×3 for energies, which are extrapolated from a Gaussian smearing of 0.2 eV. Each energy had a search for lower electronic states. rev-vdW-DF2's also tested for a magnet, and the other methods have spin only where it found one. Wavenumbers are with the slab held still, so by the reduced mass the stretch of a bond to one of its atoms is too low, by up to about half where that atom is much the lighter. Reactants and products are each at their lowest found, and apart, from runs that aren't among those timed here. Atoms count as bonded within 1.22 times the sum of their covalent radii plus 0.1 Å, and hollows of different stacking aren't told apart.", "search": "The learned potential PET-MAD began 32 scans, and refined the lowest, which it also tried at 24 other places. Another learned potential climbed from 32 copies of the lowest tops. DFT tried 3 of the lowest paths, and a lower one may exist. Moves between sites and conformers are taken to be faster than the step. One calculator jumped between all these structures, which is the likely cause of any warning on its trajectory's energy.", "known_errors": ["Against 15 barriers of small molecules on Ru, Rh, Ir and NiAl, derived from measurements (three are those of functionals that match molecular beams, one of them RPBE), the mean absolute error was 0.41 eV (46% of the mean size) in rev-vdW-DF2, 0.50 (55%) in r²SCAN+rVV10, 0.35 (39%) in optB88-vdW and 0.16 (18%) in RPBE. On average rev-vdW-DF2 put the 7 from the gas 0.56 eV (77%) too low, the 5 splittings on the surface 0.29 eV (31%) too low and the 3 recombinations 0.28 eV (22%) too high. In rev-vdW-DF2, 29 differences between them of over 0.2 eV (0.87 on average) were 58% off, and 86% had the right sign. So rev-vdW-DF2 missed our pass mark (0.2 eV and 25%, with differences under 50% off and 85% right in sign). RPBE met it. Trends between faces are barely tested. No measured case had a halogen, a precursor or a large ligand, or was on Mo or a silicide.", "In all 26 whole reactions that were checked against tabulated enthalpies (of metal halides, carbonyls and RuO₄), all four methods put the way from the gaseous precursor to the film too far uphill, by a mean 1.6 to 1.9 eV a molecule (47% to 57% of the mean size). Their spread doesn't show this error, and how it's shared among the steps is unknown.", "A random 162 steps were searched again on PET-MAD alone, about three times as hard and from another seed. In rev-vdW-DF2 its top was over 0.1 eV lower (about 14% of a typical barrier) in 24, and that much higher in 11. Only 10 of the lower ones were converged saddles that lead to the products, and those were at most 0.5 eV lower.", "As a test of the program alone, VASP made r²SCAN+rVV10 single points on the same structures for 1099 steps of smaller fragments without spin. Its barriers differed from our DFT code's by a mean 0.004 eV (0.6% of their mean size), and by at most 0.03."], "outcome": "The top is a saddle that was converged on DFT's forces, with a negative curvature along its mode. DFT relaxations from its two sides gave the structures before and after it. Those could stop at 0.05 eV/Å, so either may be a shelf and no true minimum. It's the highest point of a path of several stages, not all of which DFT followed.", "top_above_the_reactants_eV": {"rev-vdW-DF2": 1.19, "r²SCAN+rVV10": 1.29, "optB88-vdW": 1.33, "RPBE": 2.36, "range": "1.17 eV, 76% of their mean size (0.14 eV without RPBE)"}, "reaction_energy_eV": {"rev-vdW-DF2": 0.43, "r²SCAN+rVV10": 0.45, "optB88-vdW": 0.59, "RPBE": 1.57, "range": "1.14 eV, 150% of their mean size (0.16 eV without RPBE)", "signs": "agree"}, "rates": {"about": "By transition-state theory, at kT/h over the highest in free energy of the top and the two sides, with no tunnelling, diffusion or count of equivalent paths. Where two fragments meet, a constant is per site, and is to be multiplied by both coverages. The adsorbate's atoms vibrate harmonically on a rigid slab, with imaginary modes and those under 50 cm⁻¹ raised to that, which understates the entropy of what is loosely bound.", "°C": [200, 300, 400], "forward": {"rev-vdW-DF2_zero_point_change_to_the_top_eV": -0.11, "rev-vdW-DF2_prefactor_over_the_top_at_300_°C_per_s": "9.2e+10", "log10_rate_constant_per_s": {"rev-vdW-DF2": [-0.6, 1.4, 2.9], "r²SCAN+rVV10": [-1.7, 0.6, 2.1], "optB88-vdW": [-2.0, 0.3, 1.9], "RPBE": [-13.1, -8.9, -5.9], "range": [12.5, 10.3, 8.8], "range_without_RPBE": [1.4, 1.1, 1.0]}}, "backward": {"rev-vdW-DF2_zero_point_change_to_the_top_eV": -0.05, "rev-vdW-DF2_prefactor_over_the_top_at_300_°C_per_s": "1.5e+13", "log10_rate_constant_per_s": {"rev-vdW-DF2": [5.5, 6.9, 7.9], "r²SCAN+rVV10": [4.6, 6.2, 7.2], "optB88-vdW": [5.8, 7.1, 8.1], "RPBE": [5.2, 6.7, 7.7], "range": [1.2, 0.9, 0.9], "range_without_RPBE": [1.2, 0.9, 0.9]}}}, "in_rev-vdW-DF2": {"apart": {"Al(acac)*": "Al to 2 Al and 2 Ru", "Al*": "Al to 2 Al and 2 Ru", "acac*": "C to 1 Ru (×3); O to 1 Al; O to 1 Al and 1 Ru"}, "along_the_path": {"before": {"eV_against_the_top_on_the_structures_mesh": -0.22, "parting_Al1–O15_Å": 1.85, "bonded": "Al to 1 Al and 2 Ru; C to 1 Al and 1 Ru; O to 1 Al (×2); C to 2 Ru; C to 1 Ru"}, "top": {"eV_against_the_top_on_the_structures_mesh": 0.0, "parting_Al1–O15_Å": 2.69, "bonded": "Al to 2 Al and 2 Ru; C to 1 Al and 1 Ru; O to 1 Al (×2); C to 2 Ru; C to 1 Ru"}, "after": {"eV_against_the_top_on_the_structures_mesh": -0.59, "parting_Al1–O15_Å": 3.33, "bonded": "Al to 2 Al and 2 Ru; C to 1 Al and 1 Ru; O to 1 Al and 1 Ru (×2); C to 1 Ru (×2)"}}, "at_the_top": {"bonds_to_the_slab_Å": {"Al1–Ru(s)": [2.42, 2.46], "Al1–Al(s)": [2.85, 2.86], "C6–Ru(s)": [2.21], "C6–Al(s)": [2.5], "O7–Al(s)": [1.84], "C8–Ru(s)": [2.36, 2.36], "C10–Ru(s)": [2.13], "O15–Al(s)": [1.91]}, "own_bonds_Å": {"C2–C6": 1.51, "C6–O7": 1.39, "C6–C8": 1.49, "C8–C10": 1.49, "C10–C11": 1.51, "C10–O15": 1.37}, "bader_charge_e": -0.7, "bader_charges_e": {"Al1": 0.97, "C2": 0.04, "C6": 0.39, "O7": -1.24, "C8": -0.19, "C10": 0.48, "C11": 0.03, "O15": -1.28}, "work_function_eV": {"clean": 4.91, "with_it": 4.21}, "d_band_centre_of_the_bonded_atoms_when_clean_eV": -0.83, "largest_move_of_a_slab_atom_Å": 0.21, "wavenumbers_cm-1": "65i 76 113 131 153 168 181 192 226 250 267 284 305 309 348 413 434 522 568 604 763 792 905 923 962 989 1001 1069 1146 1148 1168 1325 1340 1346 1408 1410 1414 1420 2900 2906 2958 2975 3019 3021 3026", "structure_Å": "Al1 0.00 0.00 1.89; C2 0.31 5.85 3.07; H3 -0.34 6.71 3.27; H4 0.37 5.22 3.98; H5 1.32 6.21 2.84; C6 -0.23 5.02 1.93; O7 0.61 3.96 1.57; C8 -1.67 4.68 1.96; H9 -2.26 5.40 2.54; C10 -2.28 3.32 2.04; C11 -3.35 3.10 3.08; H12 -2.88 2.87 4.05; H13 -4.00 3.98 3.19; H14 -3.97 2.24 2.79; O15 -1.54 2.20 1.77; Al(s) -1.82 1.31 0.10; Al(s) 1.66 -1.32 -0.02; Ru(s) -1.01 -1.16 0.02; Ru(s) 0.90 1.16 -0.09; Al(s) -0.03 3.57 -0.11; Ru(s) -1.02 6.02 0.12; Ru(s) -2.76 3.86 0.03"}}, "run_times": ["a search for a fragment's poses with the learned potential PET-MAD (79 atoms): 853 s on 16 vCPUs (Intel Xeon).", "a search for a step's saddles with the learned potential PET-MAD (79 atoms): 1,568 s on 16 vCPUs (AMD EPYC).", "rev-vdW-DF2 search for a saddle and its ends in our DFT code, with the learned potential PET-MAD choosing the steps, 2 runs (79 atoms): 703 to 733 s each on 16 vCPUs (Intel Xeon).", "rev-vdW-DF2 relaxation of a slab in our DFT code (64 atoms): 22 s on 16 vCPUs (AMD EPYC).", "rev-vdW-DF2 single point on a slab in our DFT code, with a search for lower electronic states, 3 runs (64 to 79 atoms): 15 to 615 s each on 16 vCPUs (AMD EPYC, Intel Xeon).", "r²SCAN+rVV10 single point on a slab in our DFT code, with a search for lower electronic states, 2 runs (64 to 79 atoms): 94 to 202 s each on 16 vCPUs (AMD EPYC, Intel Xeon).", "optB88-vdW single point on a slab in our DFT code, with a search for lower electronic states, 2 runs (64 to 79 atoms): 29 to 40 s each on 16 vCPUs (AMD EPYC).", "RPBE single point on a slab in our DFT code, with a search for lower electronic states, 2 runs (64 to 79 atoms): 24 to 32 s each on 16 vCPUs (AMD EPYC).", "searches for saddles and their ends with a learned potential, and not DFT (79 atoms): 18 s on one shared H100.", "rev-vdW-DF2 force constants of an adsorbate by finite differences in our DFT code, 3 runs (79 atoms): 346 to 881 s each on 16 vCPUs (AMD EPYC, Intel Xeon)."]}